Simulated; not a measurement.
{"material": "amorphous SiO₂/largely crystalline HfO₂ with an oxide layer of 75% Al and 25% Gd", "family": "dipole layers between amorphous silica and largely crystalline hafnia", "design": {"dopant": "Al", "codopant": "Gd", "share": 25}, "added_cations_1e14_per_cm2": {"Al": 5.44, "Gd": 1.81}, "method": "Learned potentials made this structure. NEP89 quenched the two films, and PET-MAD relaxed them, and then, with every mass set to 25 u, melted the middle of the stack at 5000 K, held it at 3200 K for 4.5 ps, cooled it to 1400 K in 9 ps and then to 100 K, and relaxed it. r²SCAN in VASP at 420 eV (PAW, Γ point, dipole correction) then relaxed it for up to 12 steps, towards 0.12 eV/Å. Atoms tagged 0 stayed where the potentials put them, and those tagged 2 moved as one body. A threshold shift is the vacuum step of a blank, which is the same stack with a layer of HfO₂, less this stack's. The learned potential is poor for open 4f shells, so it melted Y in place of Gd, and only the DFT relaxation tells the two apart. There Gd is trivalent, with its 4f electrons held in the core, so their levels are left out of the gap. Our DFT code has no PAW file of Eu, Gd or Yb with 4f in the core, so VASP calculated these cells. The undoped ones are our DFT code's.", "check_against_measurements": "This method missed its check: for six elements, differences between mean shifts were 0.32 V off, where 0.25 was allowed and predicting no change gives 0.44. That supports a large change's direction, and not its size. The other quantities are unchecked. Measured with Al alone, in other stacks: +40 mV for each 10¹⁴/cm² (Suarez-Segovia et al., IEEE Electron Device Letters), and +0.12 V for 0.56 nm of its oxide (Zheng et al., IEEE Transactions on Electron Devices, 2022). Measured with Gd alone, in other stacks: about −0.35 V from a cap of unknown dose, though +0.11 V without the gate's silicon overlayer (Caraveo-Frescas et al., Applied Physics Letters, 2012).", "limits": "There is no silicon channel, gate metal or fixed charge, and the layer was put at the interface by hand. The potentials have no explicit long-range electrostatics. PET-MAD's energies favour large dipoles more than r²SCAN's do, so it probably exaggerates differences between layers. The slab's free faces can set its gap. The melt's height is fixed by an assumed volume for each oxide, which the added thickness mostly repeats.", "note": "This is one small glass. Its step scatters from glass to glass by 0.6 to 1.2 V, depending on the layer, so only the mean of many is a prediction. A state's shares are of its weight inside VASP's PAW spheres, and another division would give other shares.", "zero_of_the_shifts": "The blank only adds HfO₂ to HfO₂, which should shift nothing, yet its vacuum step lies 0.26 ± 0.05 V from that of the stack with no layer, for an unknown cause. So the zero of these shifts is unsure by about that much, and those from the blank were mostly more negative than the measured ones. This layer's mean shift is negative from the blank and positive from the stack with no layer, so the calculation doesn't show which way it moves a threshold.", "threshold_shift_of_all_cells_V": {"mean": -0.094, "standard_error": 0.076, "cells": 127, "mean_from_the_stack_with_no_layer": 0.171}, "r2SCAN": {"vacuum_step_hafnia_less_silica_eV": -1.577, "slab_gap_eV": 4.256, "highest_filled_state_shares": {"O": 0.95, "Si": 0.0, "Hf": 0.05, "Al": 0.0, "Gd": 0.0}, "lowest_empty_state_shares": {"O": 0.13, "Si": 0.0, "Hf": 0.87, "Al": 0.0, "Gd": 0.0}, "threshold_shift_V": 0.551, "largest_force_left_eV_per_angstrom": 0.105, "dopants": {"Al": {"effective_coordination_number": 4.06, "oxygen_bond_angstrom": 1.79, "share_of_its_oxygens_on_Si": 0.35, "share_of_its_oxygens_on_Hf": 0.65}, "Gd": {"effective_coordination_number": 5.06, "oxygen_bond_angstrom": 2.257, "share_of_its_oxygens_on_Si": 0.25, "share_of_its_oxygens_on_Hf": 0.75}}, "Si_O_Si_bridges": 42, "oxygens_on_one_Si": 12, "O_O_bonds": 0}, "structure_from_the_learned_potentials": {"cell_angstrom": [10.5, 10.5, 28.0], "elements": "O Si O Si O O O O O O Si O Si O O O O Si O Si O O O Si O O Si O O O O Si Si Si O O Si O Si O O O O O O O Si Si Si O Si O Si Si O Si O O O O Si O Si Si O O O O O O Si O O Hf O O O O O O O Hf O O Hf O O Hf Hf Hf Hf O O O O O Hf O O O O O Hf O Hf Hf Hf O Hf O Hf Hf O O O Hf O Hf Hf O O O O Hf O O O O O O Hf O O Hf O O Hf O O Hf Hf O O O O O O O Al Al O O Al Al O Al O Gd O Gd Al O O O", "tags": "10001100010110110101101110011001111100011100111000100111100001000000010011211212221112221112221121211221212112211211211221221222211222112112221111111111111111111111", "positions_angstrom": [[1.22, 3.715, 9.424], [8.499, 0.38, 6.283], [6.005, 5.307, 7.875], [9.253, 5.872, 6.818], [8.74, 2.165, 11.01], [6.943, 3.574, 9.775], [2.183, 1.842, 8.064], [8.112, 10.235, 7.726], [0.698, 2.908, 6.144], [6.451, 9.007, 9.246], [9.8, 2.844, 6.991], [10.218, 5.642, 10.169], [0.986, 2.148, 9.154], [5.594, 0.103, 7.257], [0.895, 3.258, 15.109], [9.823, 9.601, 12.278], [1.512, 9.627, 7.732], [6.898, 8.254, 10.587], [10.091, 1.973, 8.327], [9.576, 7.03, 9.649], [4.428, 4.087, 9.77], [7.318, 10.379, 5.271], [6.744, 1.029, 9.534], [8.681, 3.898, 18.254], [6.811, 9.28, 11.897], [7.854, 5.862, 5.986], [1.434, 7.113, 5.969], [1.769, 9.253, 11.811], [2.973, 8.38, 9.656], [1.994, 0.681, 5.703], [9.397, 4.352, 7.357], [3.199, 8.934, 11.175], [10.178, 2.183, 11.728], [0.876, 4.655, 10.688], [3.765, 7.786, 12.212], [5.782, 7.124, 10.77], [5.011, 2.874, 6.068], [5.503, 6.865, 5.768], [4.252, 7.87, 5.776], [8.265, 7.439, 10.504], [4.199, 10.187, 11.187], [0.728, 1.48, 10.641], [9.069, 6.907, 8.082], [4.816, 9.271, 5.06], [0.133, 8.163, 10.124], [3.519, 3.203, 12.318], [3.762, 4.385, 11.247], [2.5, 8.381, 8.124], [2.096, 2.129, 6.459], [8.59, 2.023, 6.261], [5.076, 6.871, 12.186], [5.71, 4.23, 5.487], [5.738, 3.947, 8.752], [0.34, 8.478, 11.747], [0.222, 7.157, 12.686], [7.193, 2.181, 10.583], [2.347, 5.227, 11.092], [1.685, 7.072, 7.588], [0.053, 6.23, 5.85], [9.991, 10.393, 5.977], [1.025, 9.971, 6.202], [4.806, 5.289, 12.151], [6.66, 10.376, 8.439], [6.28, 5.552, 6.274], [3.852, 8.416, 7.243], [5.303, 1.534, 5.186], [3.381, 3.003, 6.034], [5.571, 2.79, 7.613], [1.128, 8.597, 5.374], [0.232, 3.723, 11.892], [5.718, 0.02, 5.634], [2.946, 6.941, 5.283], [1.349, 5.252, 19.113], [5.866, 1.454, 15.067], [6.406, 9.277, 21.12], [4.681, 5.35, 19.369], [1.196, 0.414, 19.225], [6.404, 4.03, 21.122], [9.356, 4.381, 16.811], [8.156, 3.704, 22.932], [8.156, 8.956, 22.933], [4.654, 5.145, 21.415], [1.755, 8.083, 18.343], [6.274, 1.803, 11.853], [9.872, 0.996, 18.561], [9.905, 9.278, 21.117], [1.162, 1.262, 22.88], [8.155, 10.393, 21.407], [0.965, 4.257, 17.388], [3.016, 1.218, 18.76], [9.337, 2.847, 15.089], [9.908, 1.304, 20.926], [4.656, 1.262, 22.879], [2.902, 4.031, 21.122], [8.546, 4.42, 14.226], [2.136, 2.586, 17.508], [4.656, 10.392, 21.408], [3.585, 2.038, 14.921], [1.153, 3.702, 22.94], [3.911, 5.177, 14.686], [1.219, 5.693, 15.925], [6.405, 6.554, 20.93], [2.904, 7.808, 22.512], [6.025, 5.203, 17.158], [2.904, 2.555, 22.507], [1.763, 1.577, 15.673], [9.905, 2.558, 22.508], [8.071, 5.123, 19.159], [1.12, 9.02, 16.713], [1.151, 8.955, 22.934], [1.155, 5.143, 21.414], [8.431, 8.477, 16.343], [5.727, 3.337, 14.453], [2.908, 1.308, 20.92], [10.043, 3.145, 18.775], [2.879, 6.626, 18.883], [4.651, 3.702, 22.936], [6.479, 6.504, 18.742], [4.603, 9.082, 16.898], [9.908, 4.027, 21.121], [8.148, 1.265, 22.877], [7.557, 7.918, 18.056], [1.161, 6.515, 22.884], [1.154, 10.394, 21.407], [6.147, 8.667, 15.723], [2.91, 6.558, 20.928], [2.904, 9.283, 21.125], [9.905, 6.554, 20.93], [8.157, 6.514, 22.885], [5.643, 10.438, 13.769], [6.322, 1.29, 18.735], [6.403, 1.305, 20.921], [4.656, 8.952, 22.933], [6.406, 7.806, 22.512], [4.656, 2.654, 18.493], [9.878, 9.685, 17.474], [9.905, 7.81, 22.509], [10.238, 1.659, 16.675], [4.732, 7.722, 18.343], [6.403, 2.557, 22.505], [8.157, 5.144, 21.412], [4.655, 6.512, 22.889], [10.346, 7.908, 15.747], [4.638, 0.058, 19.223], [0.818, 10.381, 14.951], [8.051, 0.309, 19.206], [8.324, 9.542, 14.522], [3.222, 5.206, 17.315], [4.667, 4.323, 17.927], [6.675, 8.918, 13.926], [5.666, 0.549, 16.902], [8.115, 6.79, 15.374], [2.925, 6.103, 15.742], [4.006, 3.544, 13.973], [2.826, 10.489, 16.994], [9.843, 10.315, 13.827], [7.769, 1.683, 15.285], [6.517, 5.385, 14.893], [7.54, 2.76, 18.11], [10.047, 6.136, 14.44], [5.632, 0.189, 11.977], [6.062, 7.214, 13.462], [9.94, 1.612, 13.294], [3.171, 7.876, 16.006]]}, "structure_after_r2SCAN": {"cell_angstrom": [10.5, 10.5, 28.0], "elements": "O Si O Si O O O O O O Si O Si O O O O Si O Si O O O Si O O Si O O O O Si Si Si O O Si O Si O O O O O O O Si Si Si O Si O Si Si O Si O O O O Si O Si Si O O O O O O Si O O Hf O O O O O O O Hf O O Hf O O Hf Hf Hf Hf O O O O O Hf O O O O O Hf O Hf Hf Hf O Hf O Hf Hf O O O Hf O Hf Hf O O O O Hf O O O O O O Hf O O Hf O O Hf O O Hf Hf O O O O O O O Al Al O O Al Al O Al O Gd O Gd Al O O O", "tags": "10001100010110110101101110011001111100011100111000100111100001000000010011211212221112221112221121211221212112211211211221221222211222112112221111111111111111111111", "positions_angstrom": [[1.191, 3.762, 9.346], [8.499, 0.38, 6.283], [6.005, 5.307, 7.875], [9.253, 5.872, 6.818], [8.74, 2.17, 10.939], [6.902, 3.558, 9.804], [2.183, 1.842, 8.064], [8.112, 10.235, 7.726], [0.698, 2.908, 6.144], [6.466, 8.959, 9.139], [9.8, 2.844, 6.991], [10.231, 5.735, 10.138], [0.996, 2.178, 9.126], [5.594, 0.103, 7.257], [0.763, 3.398, 14.905], [9.718, 9.784, 12.086], [1.512, 9.627, 7.732], [6.841, 8.224, 10.502], [10.091, 1.973, 8.327], [9.531, 7.088, 9.629], [4.378, 4.108, 9.657], [7.318, 10.379, 5.271], [6.677, 0.965, 9.622], [8.519, 3.992, 17.87], [6.762, 9.286, 11.771], [7.854, 5.862, 5.986], [1.434, 7.113, 5.969], [1.701, 9.441, 11.679], [2.914, 8.318, 9.653], [1.994, 0.681, 5.703], [9.397, 4.352, 7.357], [3.125, 9.007, 11.104], [10.185, 2.239, 11.637], [0.866, 4.719, 10.598], [3.637, 7.849, 12.153], [5.643, 7.175, 10.639], [5.011, 2.874, 6.068], [5.503, 6.865, 5.768], [4.252, 7.87, 5.776], [8.194, 7.375, 10.502], [4.162, 10.222, 10.998], [0.766, 1.531, 10.615], [9.069, 6.907, 8.082], [4.816, 9.271, 5.06], [0.014, 8.313, 9.998], [3.426, 3.209, 12.105], [3.709, 4.428, 11.106], [2.5, 8.381, 8.124], [2.096, 2.129, 6.459], [8.59, 2.023, 6.261], [4.935, 6.918, 12.051], [5.71, 4.23, 5.487], [5.738, 3.947, 8.752], [0.266, 8.677, 11.595], [0.185, 7.352, 12.513], [7.179, 2.174, 10.605], [2.326, 5.316, 10.98], [1.685, 7.072, 7.588], [0.053, 6.23, 5.85], [9.991, 10.393, 5.977], [1.025, 9.971, 6.202], [4.767, 5.319, 12.005], [6.66, 10.376, 8.439], [6.28, 5.552, 6.274], [3.852, 8.416, 7.243], [5.303, 1.534, 5.186], [3.381, 3.003, 6.034], [5.571, 2.79, 7.613], [1.128, 8.597, 5.374], [0.207, 3.792, 11.798], [5.718, 0.02, 5.634], [2.946, 6.941, 5.283], [1.215, 5.339, 18.75], [5.761, 1.505, 14.71], [6.263, 9.377, 20.71], [4.536, 5.423, 18.985], [1.058, 0.507, 18.848], [6.261, 4.13, 20.712], [9.198, 4.485, 16.435], [8.014, 3.804, 22.522], [8.013, 9.055, 22.523], [4.511, 5.244, 21.005], [1.655, 8.193, 18.056], [6.286, 1.801, 11.906], [9.732, 1.081, 18.21], [9.762, 9.378, 20.707], [1.02, 1.362, 22.47], [8.012, 10.493, 20.997], [0.825, 4.336, 17.03], [2.875, 1.306, 18.382], [9.191, 2.951, 14.805], [9.765, 1.403, 20.516], [4.514, 1.362, 22.469], [2.76, 4.131, 20.712], [8.398, 4.473, 13.865], [1.966, 2.657, 17.176], [4.514, 10.492, 20.998], [3.4, 2.053, 14.617], [1.01, 3.802, 22.53], [3.657, 5.241, 14.348], [1.067, 5.843, 15.678], [6.262, 6.654, 20.52], [2.762, 7.908, 22.102], [5.89, 5.3, 16.808], [2.762, 2.655, 22.097], [1.604, 1.648, 15.356], [9.763, 2.657, 22.098], [7.918, 5.203, 18.788], [0.992, 9.097, 16.43], [1.008, 9.055, 22.524], [1.012, 5.242, 21.005], [8.325, 8.533, 16.116], [5.516, 3.409, 14.302], [2.765, 1.408, 20.51], [9.88, 3.232, 18.382], [2.748, 6.697, 18.495], [4.508, 3.802, 22.526], [6.32, 6.595, 18.378], [4.453, 9.188, 16.607], [9.766, 4.127, 20.711], [8.005, 1.365, 22.467], [7.488, 7.979, 17.822], [1.018, 6.614, 22.474], [1.011, 10.494, 20.997], [6.046, 8.715, 15.547], [2.767, 6.658, 20.518], [2.761, 9.382, 20.715], [9.762, 6.654, 20.52], [8.014, 6.614, 22.476], [5.456, 10.393, 13.568], [6.177, 1.399, 18.346], [6.261, 1.404, 20.511], [4.514, 9.052, 22.523], [6.263, 7.906, 22.102], [4.509, 2.734, 18.117], [9.752, 9.771, 17.186], [9.763, 7.91, 22.099], [10.058, 1.712, 16.319], [4.605, 7.807, 18.013], [6.26, 2.657, 22.095], [8.014, 5.244, 21.002], [4.513, 6.611, 22.48], [10.21, 7.984, 15.506], [4.505, 0.138, 18.822], [0.707, 10.406, 14.716], [7.9, 0.428, 18.816], [8.191, 9.615, 14.324], [3.087, 5.264, 16.954], [4.539, 4.398, 17.544], [6.556, 8.948, 13.765], [5.551, 0.652, 16.534], [7.999, 6.884, 15.086], [2.765, 6.214, 15.422], [3.822, 3.589, 13.771], [2.683, 10.589, 16.66], [9.7, 10.394, 13.682], [7.653, 1.75, 14.87], [6.427, 5.431, 14.572], [7.366, 2.87, 17.686], [9.927, 6.206, 14.164], [5.596, 0.186, 11.796], [5.935, 7.283, 13.292], [9.951, 1.69, 13.188], [3.04, 7.97, 15.713]]}, "run_times": ["melt and quench of 2 cells with the learned potential PET-MAD, 64 runs (164 atoms): 2,095 to 5,584 s each on 4 vCPUs (AMD EPYC, Intel Xeon).", "r²SCAN relaxation in VASP, 128 runs (164 atoms): 663 to 18,390 s each on 16 vCPUs (AMD EPYC, Intel Xeon).", "HSE06 single point in VASP, 4 runs (164 atoms): 1,049 to 1,639 s each on 16 vCPUs (AMD EPYC, Intel Xeon)."]}